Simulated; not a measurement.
{"formula": "PbFe2(P2O7)2", "space_group": "P-1", "property": "magnetic ground state among collinear orders", "method": {"name": "r²SCAN+U (U = 2.5 eV on Fe)", "program": "dft", "known_error": "On oxides and halides with a U in our tests, it told rightly whether a magnet has a net moment or is an antiferromagnet in 158 of 184, missed measured ordered moments by 0.3 μB on average, and gave an order to 10 of 11 that really have none. Its competing phases and elements may have used any of our builds. Put on one zero, their energies agreed within 0.13 meV per atom in nine of ten, but about one magnetic run in fifty ended in another state."}, "notes": ["The moments are spins alone, and a site's is that within a sphere whose radius is about 0.4 of its atom's shortest bond.", "A label such as Fe1 counts that element's sites, in the structure's order.", "The values with spin–orbit coupling rest on a further run, with no atom moved and the spins started along c. All the others leave it out.", "In our tests on oxides, the gap in r²SCAN with a U missed measured ones by 0.5 eV on average, and was about as often too wide as too narrow."], "caution": "Some of these results are doubtful; see the notes after them.", "values": {"magnetic_order": "ferrimagnetic", "kind_of_order_is_decided_in_this_method": true, "net_moment_μB_per_formula_unit": 0.0, "site_moments_μB": {"Fe1": 4.07, "Fe2": -4.04, "O1": 0.06, "O2": -0.07, "O3": 0.05, "O5": -0.07, "O6": 0.07, "O7": -0.05}, "with_spin_orbit": {"sizes_of_spin_moments_μB": {"Fe": 4.05}}, "without_it_on_the_same_k_points": {"sizes_of_spin_moments_μB": {"Fe": 4.05}}, "list_of_orders": [{"order": "the ground state's order (spins opposed in none of the Fe1–Fe1 pairs at 4.82 Å, all of the Fe1–Fe2 pairs at 5.34 Å, all at 5.46 Å and none of the Fe1–Fe1 pairs at 7.15 Å)", "energy_meV_per_magnetic_atom": -13.8}, {"order": "spins opposed in all of the Fe1–Fe1 pairs at 4.82 Å, none of the Fe1–Fe2 pairs at 5.34 Å, none at 5.46 Å and all of the Fe1–Fe1 pairs at 7.15 Å", "energy_meV_per_magnetic_atom": -11.8}, {"order": "spins opposed in all of the Fe1–Fe1 pairs at 4.82 Å, none of the Fe1–Fe2 pairs at 5.34 Å, all at 5.46 Å and none of the Fe1–Fe1 pairs at 7.15 Å", "energy_meV_per_magnetic_atom": -9.5}, {"order": "parallel spins", "energy_meV_per_magnetic_atom": 0}]}, "structure": {"cell": {"a": 4.819, "b": 7.146, "c": 7.888, "alpha": 89.71, "beta": 87.62, "gamma": 73.23}, "sites": [["Pb", "1a", 0, 0, 0], ["Fe", "1b", 0, 0, 0.5], ["Fe", "1e", 0.5, 0.5, 0], ["P", "2i", 0.0341, 0.3816, 0.2472], ["P", "2i", 0.3827, 0.2301, 0.7021], ["O", "2i", 0.0888, 0.198, 0.3501], ["O", "2i", 0.116, 0.6465, 0.9159], ["O", "2i", 0.1831, 0.0973, 0.7063], ["O", "2i", 0.191, 0.445, 0.6501], ["O", "2i", 0.3084, 0.4374, 0.2079], ["O", "2i", 0.3781, 0.8207, 0.4318], ["O", "2i", 0.4855, 0.2426, 0.8835]], "relaxed_in": "r²SCAN+U (U = 2.5 eV on Fe)", "starting_structure": "a measured one from the Crystallography Open Database"}, "ground_state": {"method": "r²SCAN+U", "program": "dft", "energy_above_hull_meV_per_atom": 0}, "notes_on_the_results": {"notes": ["By their coarse meshes of k-points, the list's energies can be several meV off.", "Its opposed Fe moments are equal, as in an antiferromagnet, and it counts as ferrimagnetic only because no symmetry relates their sites. Spins are parallel out to 4.82 Å, and opposed in all of the Fe1–Fe2 pairs at 5.34 Å and in all at 5.46 Å.", "This is the lowest state found from 13 collinear starts. The list's distances and energies, per Fe, are from rougher runs with fewer k-points, on the structure relaxed from parallel spins. With the full k-points, and relaxed only where that promised a gain, this state lies 13.8 meV per Fe below parallel spins. Relaxing this order promised next to no gain, so its structure is the one to which the parallel start relaxed. The list leaves out further states, from −8.5 up."]}}